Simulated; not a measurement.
{"formula": "YIr", "space_group": "Pm-3m", "property": "relaxed structure and ground state", "method": {"name": "BEEF-vdW", "program": "VASP 6.6.1", "in_general": "The crystal is relaxed with density functional theory in VASP, a plane-wave PAW code, using BEEF-vdW, a nonlocal van der Waals functional that was trained on molecules, solids and surfaces, with spin. DFT starts from a learned potential's guess (PET-MAD or PET-OMat) where that lies near the starting structure, and from the starting structure too where the guess goes far. A few collinear magnetic orders are tried wherever a moment survives, and the relaxation keeps the starting symmetry unless such an order lowers it. All this is at 0 K, for perfectly ordered crystals, without zero-point energy, spin–orbit coupling or a Hubbard U. VASP gives the energies, forces and stresses, and our own optimiser moves the atoms and the cell, with the stress corrected for the finite cutoff."}, "structure": {"cell": {"a": 3.443}, "sites": [["Y", "1a", 0, 0, 0], ["Ir", "1b", 0.5, 0.5, 0.5]], "relaxed_in": "BEEF-vdW", "starting_structure": "a measured one from the Crystallography Open Database", "before_relaxation": {"space_group": "Pm-3m", "cell": {"a": 3.4}, "sites": [["Y", "1a", 0, 0, 0], ["Ir", "1b", 0.5, 0.5, 0.5]]}}, "values": {"volume_Å3_per_atom": 20.42, "density_g_per_cm3": 11.43, "formation_energy_eV_per_atom": -0.839, "band_gap_eV": 0.0, "magnetic_order": "none"}, "measured": ["Measured at an unlisted temperature: a = 3.400 Å (Zeitschrift für Metallkunde 80, 192, 1989; COD 1523282). The relaxed volume is 3.8% larger."], "notes_on_the_results": {"notes": ["Relaxed YIr: space group Pm-3m, 2 atoms in the primitive cell, 20.42 Å³ per atom, 11.43 g/cm³", "Neighbours: Y has 8 Ir at 2.98 Å and 6 Y at 3.44 Å. Ir has 8 Y at 2.98 Å and 6 Ir at 3.44 Å.", "Formation energy: −0.839 eV per atom, from hcp Y (space group P6_3/mmc) and fcc Ir (space group Fm-3m).", "Magnetism: no moments. No lower state came from starting with parallel spins. The first, coarse run had moments, which died in the relaxation.", "Band gap (BEEF-vdW): none, so it is a metal. The density of states at the Fermi level, averaged over about 0.1 eV, is 0.46 per eV per atom."]}, "run_times": {"this_calculation": ["VASP, BEEF-vdW single point, 3 runs (2 atoms, light settings): from 14 s (108 k-points, spin-polarised) to 41 s (11×11×11 k-mesh, spin-polarised) on 16 vCPUs (AMD EPYC), summing to 90 s.", "The learned potential PET-OMat, finite-difference Hessian to precondition DFT's relaxation, 3 runs (2 atoms): 7 to 9 s each on 4 vCPUs (AMD EPYC), summing to 23 s.", "VASP, BEEF-vdW relaxation, 3 runs (2 atoms, 3 steps): from 85 s to 1.8 min (both of those: 1,024 k-points, spin-polarised) on 16 vCPUs (AMD EPYC), summing to 4.7 min.", "VASP, BEEF-vdW single point with band energies (2 atoms, 1,024 k-points, bands at 118 k-points): 34 s on 16 vCPUs (AMD EPYC).", "Together these used 1.8 vCPU-hours."]}}